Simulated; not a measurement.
{"step": "Ti(CH3CH(CH3)O)N* + H* → TiN* + CH3CH(CH3)OH*", "face": "TiN(100)", "about": "Part of a network of reactions for the thermal atomic layer deposition of TiN on itself. The slab was cut from the crystal at rev-vdW-DF2's lattice (a = 4.230 Å), and is 6.4 Å thick, with its lowest 50% of atoms held and N and Ti outermost. In rev-vdW-DF2 it had the lowest surface energy of 6 endings with the film's own formula, of 6 low-index faces that aren't polar, each in its smallest cell. In rev-vdW-DF2's tests of this slab with Cl, CO and an adatom, a finer k-mesh than the energies' moved an energy of adsorption by up to 0.03 eV (1.4%), a wider cell (where the site was the same) by 0.010 eV (0.5%), and more held layers by 0.12 eV (6.2%), where the percentages are of those energies' mean size. Its low work function can bring the program's warning of density in the vacuum, but 7.5 Å more vacuum moved the energies of NH₃, NH₂ and Br by under 0.001 eV (0.1% of their binding). Vibrations are taken on a rigid slab, so by the reduced mass the stretch of a bond to one of its N, other than H's, can be a quarter or more too low.", "method": "Plane-wave PAW DFT in our DFT code. rev-vdW-DF2 made the structures and vibrations, from starts that learned potentials proposed, and r²SCAN+rVV10, optB88-vdW and RPBE are single points on those structures. optB88-vdW is close kin to rev-vdW-DF2, so their agreement shows little, and RPBE has no dispersion, so it binds large fragments too weakly. A star marks what is adsorbed. Each fragment is alone in its cell on a clean face, where a film that grows is crowded and rough. Energies are electronic, with no zero-point energy unless they say so. The slab is Ti48N48, with its lowest 48 atoms held, in a cell of 1.07 nm² by 25 Å, with a dipole correction. Its k-mesh is 2×2 shifted for structures and 3×3 for energies, which are extrapolated from a Gaussian smearing of 0.2 eV. Each energy had a search for lower electronic states. rev-vdW-DF2's also tested for a magnet, and the other methods have spin only where it found one. Wavenumbers are with the slab held still, so by the reduced mass the stretch of a bond to one of its atoms is too low, by up to about half where that atom is much the lighter. Reactants and products are each at their lowest found, and apart, from runs that aren't among those timed here. Atoms count as bonded within 1.22 times the sum of their covalent radii plus 0.1 Å, and hollows of different stacking aren't told apart.", "search": "The learned potential PET-MAD began 18 scans and 40 guesses with the bonds half made, and refined the lowest, which it also tried at 24 other places. Another learned potential climbed from 32 copies of the lowest tops. DFT tried 2 of the lowest paths, and a lower one may exist. Moves between sites and conformers are taken to be faster than the step. One calculator jumped between all these structures, which is the likely cause of any warning on its trajectory's energy.", "known_errors": ["Against 15 barriers of small molecules on Ru, Rh, Ir and NiAl, derived from measurements (three are those of functionals that match molecular beams, one of them RPBE), the mean absolute error was 0.41 eV (46% of the mean size) in rev-vdW-DF2, 0.50 (55%) in r²SCAN+rVV10, 0.35 (39%) in optB88-vdW and 0.16 (18%) in RPBE. On average rev-vdW-DF2 put the 7 from the gas 0.56 eV (77%) too low, the 5 splittings on the surface 0.29 eV (31%) too low and the 3 recombinations 0.28 eV (22%) too high. In rev-vdW-DF2, 29 differences between them of over 0.2 eV (0.87 on average) were 58% off, and 86% had the right sign. So rev-vdW-DF2 missed our pass mark (0.2 eV and 25%, with differences under 50% off and 85% right in sign). RPBE met it. Trends between faces are barely tested. No measured case had a halogen, a precursor or a large ligand, or was on Mo or a silicide.", "In all 26 whole reactions that were checked against tabulated enthalpies (of metal halides, carbonyls and RuO₄), all four methods put the way from the gaseous precursor to the film too far uphill, by a mean 1.6 to 1.9 eV a molecule (47% to 57% of the mean size). Their spread doesn't show this error, and how it's shared among the steps is unknown.", "A random 162 steps were searched again on PET-MAD alone, about three times as hard and from another seed. In rev-vdW-DF2 its top was over 0.1 eV lower (about 14% of a typical barrier) in 24, and that much higher in 11. Only 10 of the lower ones were converged saddles that lead to the products, and those were at most 0.5 eV lower.", "As a test of the program alone, VASP made r²SCAN+rVV10 single points on the same structures for 1099 steps of smaller fragments without spin. Its barriers differed from our DFT code's by a mean 0.004 eV (0.6% of their mean size), and by at most 0.03."], "outcome": "The top is a saddle that was converged on DFT's forces, with a negative curvature along its mode. DFT relaxations from its two sides gave the structures before and after it. Those could stop at 0.05 eV/Å, so either may be a shelf and no true minimum. It's the highest point of a path of several stages, not all of which DFT followed.", "top_above_the_reactants_eV": {"rev-vdW-DF2": 1.81, "r²SCAN+rVV10": 2.24, "optB88-vdW": 1.95, "RPBE": 1.6, "range": "0.64 eV, 34% of their mean size (0.43 eV without RPBE)"}, "reaction_energy_eV": {"rev-vdW-DF2": 1.39, "r²SCAN+rVV10": 1.77, "optB88-vdW": 1.54, "RPBE": 1.31, "range": "0.46 eV, 31% of their mean size (0.38 eV without RPBE)", "signs": "agree"}, "rates": {"about": "By transition-state theory, at kT/h over the highest in free energy of the top and the two sides, with no tunnelling, diffusion or count of equivalent paths. Where two fragments meet, a constant is per site, and is to be multiplied by both coverages. The adsorbate's atoms vibrate harmonically on a rigid slab, with imaginary modes and those under 50 cm⁻¹ raised to that, which understates the entropy of what is loosely bound.", "°C": [200, 300, 400], "forward": {"rev-vdW-DF2_zero_point_change_to_the_top_eV": 0.13, "rev-vdW-DF2_prefactor_over_the_top_at_300_°C_per_s": "8.6e+13", "log10_rate_constant_per_s": {"rev-vdW-DF2": [-6.7, -3.1, -0.5], "r²SCAN+rVV10": [-11.3, -6.8, -3.7], "optB88-vdW": [-8.2, -4.3, -1.6], "RPBE": [-4.5, -1.3, 1.0], "range": [6.8, 5.5, 4.7], "range_without_RPBE": [4.6, 3.7, 3.2]}}, "backward": {"rev-vdW-DF2_zero_point_change_to_the_top_eV": -0.04, "rev-vdW-DF2_prefactor_over_the_top_at_300_°C_per_s": "1.7e+13", "log10_rate_constant_per_s": {"rev-vdW-DF2": [9.1, 9.9, 10.4], "r²SCAN+rVV10": [8.6, 9.5, 10.1], "optB88-vdW": [9.3, 10.0, 10.5], "RPBE": [10.5, 11.0, 11.4], "range": [1.9, 1.5, 1.3], "range_without_RPBE": [0.7, 0.5, 0.4]}}}, "in_rev-vdW-DF2": {"apart": {"Ti(CH3CH(CH3)O)N*": "Ti to 1 N and 4 Ti; O to 1 Ti; N to 1 Ti", "H*": "H to 1 Ti", "TiN*": "Ti to 1 N and 4 Ti; N to 1 Ti", "CH3CH(CH3)OH*": "O to 1 Ti"}, "along_the_path": {"before": {"eV_against_the_top_on_the_structures_mesh": -0.85, "parting_Ti1–O12_Å": 2.14, "forming_O12–H14_Å": 1.01, "bonded": "Ti to 1 N and 4 Ti; N to 1 Ti"}, "top": {"eV_against_the_top_on_the_structures_mesh": 0.0, "parting_Ti1–O12_Å": 3.58, "forming_O12–H14_Å": 0.97, "bonded": "Ti to 1 N and 4 Ti; N to 1 Ti"}, "after": {"eV_against_the_top_on_the_structures_mesh": -0.47, "parting_Ti1–O12_Å": 4.9, "forming_O12–H14_Å": 0.98, "bonded": "Ti to 1 N and 4 Ti; O to 1 Ti; N to 1 Ti"}}, "at_the_top": {"bonds_to_the_slab_Å": {"Ti1–N(s)": [1.92], "Ti1–Ti(s)": [2.75, 3.0, 3.01, 3.1], "N13–Ti(s)": [1.9]}, "own_bonds_Å": {"C2–C6": 1.52, "C6–C8": 1.52, "C6–O12": 1.45, "Ti1–N13": 1.73}, "bader_charge_e": -0.19, "bader_charges_e": {"Ti1": 1.08, "C2": 0.03, "C6": 0.48, "C8": 0.02, "O12": -1.09, "N13": -1.22}, "work_function_eV": {"clean": 3.17, "with_it": 3.02}, "d_band_centre_of_the_bonded_atoms_when_clean_eV": 0.79, "largest_move_of_a_slab_atom_Å": 0.33, "wavenumbers_cm-1": "85i 27 45 50 63 74 89 187 190 227 264 299 314 357 408 476 549 796 817 893 920 925 1050 1109 1148 1222 1300 1337 1359 1367 1424 1428 1444 1450 2835 2930 2936 2990 3000 3012 3017 3620", "structure_Å": "Ti1 0.00 0.00 1.95; C2 4.08 -0.17 3.46; H3 3.35 -0.40 4.24; H4 5.05 -0.62 3.73; H5 3.72 -0.63 2.53; C6 4.23 1.34 3.29; H7 5.03 1.54 2.55; C8 4.57 2.06 4.58; H9 4.66 3.14 4.42; H10 3.78 1.88 5.34; H11 5.52 1.70 4.99; O12 2.98 1.82 2.73; N13 0.34 -1.69 2.04; H14 2.87 2.76 2.95; Ti(s) -0.47 2.25 -0.13; Ti(s) 2.13 0.55 -0.10; Ti(s) -2.19 -0.32 -0.08; Ti(s) 0.40 -2.05 0.17; N(s) -0.03 0.10 0.03"}}, "run_times": ["a search for a fragment's poses with the learned potential PET-MAD (109 atoms): 683 s on 16 vCPUs (AMD EPYC).", "a search for a step's saddles with the learned potential PET-MAD (110 atoms): 3,008 s on 16 vCPUs (AMD EPYC).", "rev-vdW-DF2 search for a saddle and its ends in our DFT code, with the learned potential PET-MAD choosing the steps (110 atoms): 2,361 s on 16 vCPUs (Intel Xeon).", "rev-vdW-DF2 relaxation of a slab in our DFT code (96 atoms): 72 s on 16 vCPUs (Intel Xeon).", "rev-vdW-DF2 single point on a slab in our DFT code, with a search for lower electronic states, 3 runs (96 to 110 atoms): 53 to 509 s each on 16 vCPUs (AMD EPYC, Intel Xeon).", "r²SCAN+rVV10 single point on a slab in our DFT code, with a search for lower electronic states, 2 runs (96 to 110 atoms): 141 to 309 s each on 16 vCPUs (AMD EPYC).", "optB88-vdW single point on a slab in our DFT code, with a search for lower electronic states, 2 runs (96 to 110 atoms): 53 to 90 s each on 16 vCPUs (AMD EPYC, Intel Xeon).", "RPBE single point on a slab in our DFT code, with a search for lower electronic states, 2 runs (96 to 110 atoms): 125 to 139 s each on 16 vCPUs (Intel Xeon).", "searches for saddles and their ends with a learned potential, and not DFT (110 atoms): 31 s on one shared H100.", "rev-vdW-DF2 force constants of an adsorbate by finite differences in our DFT code, 3 runs (110 atoms): 829 to 1,143 s each on 16 vCPUs (Intel Xeon)."]}